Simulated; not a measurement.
{"formula": "ScHfAu2Ga2", "space_group": "P-6m2", "property": "Bader charges", "method": {"name": "r²SCAN, with Bader's analysis of the density", "program": "our DFT code", "known_error": "In our tests on over 100 crystals, our DFT code's and VASP's mean charges of an element differed by 0.01 e in the median, and by about 0.3 e at most, in perchlorates, where our DFT code's match a calculation with all the electrons."}, "notes": ["A Bader charge is not an oxidation state: in a salt it's usually smaller, and in an alloy it also counts how the atoms share the space.", "Our own script averages the atoms' charges, and gives any maximum of the density on a bond between two like atoms of a non-metal or metalloid to those atoms.", "Electrons between the atoms, as in an electride, count as an atom's unless the density has a maximum there.", "The values leave out spin–orbit coupling."], "structure": {"cell": {"a": 4.354, "c": 6.675}, "sites": [["Sc", "1a", 0, 0, 0], ["Hf", "1b", 0, 0, 0.5], ["Au", "2h", "1/3", "2/3", 0.2842], ["Ga", "2i", "2/3", "1/3", 0.2095]], "relaxed_in": "r²SCAN", "starting_structure": "a calculated one from the Open Quantum Materials Database"}, "values": {"mean_charges_e": {"Sc": 1.58, "Hf": 1.77, "Au": -1.52, "Ga": -0.16}, "mean_basin_volumes_Å3": {"Sc": 11.4, "Hf": 14.5, "Au": 24.8, "Ga": 17.0}}, "ground_state": {"method": "r²SCAN", "program": "our DFT code", "energy_above_hull_meV_per_atom": 22, "magnetic_order": "none"}, "run_times": {"this_property": ["Our DFT code, r²SCAN single point with Bader charges (6 atoms, 1,152 k-points): 60 s on 4 vCPUs (Intel Xeon)."]}}